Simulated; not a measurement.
{"material": "amorphous SiO₂/largely crystalline HfO₂ with an oxide layer of 75% Pm and 25% Eu", "family": "dipole layers between amorphous silica and largely crystalline hafnia", "design": {"dopant": "Eu", "codopant": "Pm", "share": 75}, "added_cations_1e14_per_cm2": {"Eu": 1.81, "Pm": 5.44}, "method": "Learned potentials made this structure. NEP89 quenched the two films, and PET-MAD relaxed them, and then, with every mass set to 25 u, melted the middle of the stack at 5000 K, held it at 3200 K for 4.5 ps, cooled it to 1400 K in 9 ps and then to 100 K, and relaxed it. r²SCAN in VASP at 420 eV (PAW, Γ point, dipole correction) then relaxed it for up to 12 steps, towards 0.12 eV/Å. Atoms tagged 0 stayed where the potentials put them, and those tagged 2 moved as one body. A threshold shift is the vacuum step of a blank, which is the same stack with a layer of HfO₂, less this stack's. The learned potential is poor for open 4f shells, so it melted Y in place of Eu, and only the DFT relaxation tells the two apart. There Eu is trivalent, with its 4f electrons held in the core, so their levels are left out of the gap. The learned potential is poor for open 4f shells, so it melted La in place of Pm, and only the DFT relaxation tells the two apart. There Pm is trivalent, with its 4f electrons held in the core, so their levels are left out of the gap. Our DFT code has no PAW file of Eu, Gd or Yb with 4f in the core, so VASP calculated these cells. The undoped ones are our DFT code's.", "check_against_measurements": "This method missed its check: for six elements, differences between mean shifts were 0.32 V off, where 0.25 was allowed and predicting no change gives 0.44. That supports a large change's direction, and not its size. The other quantities are unchecked. No measured shift was compared for Eu. No measured shift was compared for Pm.", "limits": "There is no silicon channel, gate metal or fixed charge, and the layer was put at the interface by hand. The potentials have no explicit long-range electrostatics. PET-MAD's energies favour large dipoles more than r²SCAN's do, so it probably exaggerates differences between layers. The slab's free faces can set its gap. The melt's height is fixed by an assumed volume for each oxide, which the added thickness mostly repeats.", "note": "This is one small glass. Its step scatters from glass to glass by 0.6 to 1.2 V, depending on the layer, so only the mean of many is a prediction. A state's shares are of its weight inside VASP's PAW spheres, and another division would give other shares.", "caution": "Some of these results are doubtful; see the notes after them.", "zero_of_the_shifts": "The blank only adds HfO₂ to HfO₂, which should shift nothing, yet its vacuum step lies 0.26 ± 0.05 V from that of the stack with no layer, for an unknown cause. So the zero of these shifts is unsure by about that much, and those from the blank were mostly more negative than the measured ones.", "threshold_shift_of_all_cells_V": {"mean": -0.5, "standard_error": 0.063, "cells": 128, "mean_from_the_stack_with_no_layer": -0.236}, "r2SCAN": {"vacuum_step_hafnia_less_silica_eV": -1.636, "slab_gap_eV": 3.313, "highest_filled_state_shares": {"O": 0.92, "Si": 0.01, "Hf": 0.05, "Pm": 0.02, "Eu": 0.0}, "lowest_empty_state_shares": {"O": 0.14, "Si": 0.0, "Hf": 0.83, "Pm": 0.02, "Eu": 0.01}, "threshold_shift_V": -0.066, "largest_force_left_eV_per_angstrom": 0.597, "dopants": {"Eu": {"effective_coordination_number": 5.41, "oxygen_bond_angstrom": 2.348, "share_of_its_oxygens_on_Si": 0.64, "share_of_its_oxygens_on_Hf": 0.45}, "Pm": {"effective_coordination_number": 5.09, "oxygen_bond_angstrom": 2.354, "share_of_its_oxygens_on_Si": 0.52, "share_of_its_oxygens_on_Hf": 0.48}}, "Si_O_Si_bridges": 38, "oxygens_on_one_Si": 20, "O_O_bonds": 0}, "structure_from_the_learned_potentials": {"cell_angstrom": [10.5, 10.5, 29.0], "elements": "O O O O O Si Si Si Si O Si Si O O O O O O O O Si Si O O Si Si O O O O Si O O Si Si O O Si O O Si Si Si Si O Si O O O O O O Si Si O O O Si O O O O O Si O O O O O Si O O Hf O Hf Hf Hf Hf O O O O O O O O O O O Hf O O O O O O O O O O O O O O Hf Hf Hf O O O O O Hf Hf Hf O O O O O Hf Hf Hf Hf Hf Hf O Hf O Hf Hf O O O O O Hf Hf O O Hf O O O O Pm O O Pm Eu Pm O O O O Pm O Pm O Pm O O Eu O", "tags": "01101001111001001110010101100011110000111111101110000111000000000011100122111121112121122122212112121221121221212121121212212222112211112122211211111111111111111111", "positions_angstrom": [[1.5, 6.109, 8.427], [5.231, 5.195, 15.017], [9.677, 0.428, 9.488], [9.453, 1.032, 5.1], [4.684, 7.427, 16.589], [4.208, 8.184, 6.105], [9.647, 2.476, 5.895], [9.753, 6.822, 11.624], [0.71, 10.348, 9.806], [3.964, 9.561, 10.532], [7.402, 4.338, 9.435], [3.072, 6.487, 8.294], [7.533, 4.379, 7.796], [9.413, 5.29, 12.115], [8.498, 3.562, 5.482], [2.8, 2.696, 7.419], [1.026, 0.764, 13.847], [4.311, 1.76, 10.924], [5.697, 7.782, 11.286], [9.347, 2.106, 7.458], [7.524, 4.675, 6.21], [9.719, 3.843, 11.389], [7.769, 8.031, 7.539], [3.014, 2.987, 14.126], [6.704, 9.218, 7.569], [0.376, 7.319, 8.741], [8.248, 7.504, 11.818], [3.265, 4.152, 5.335], [8.193, 6.123, 5.826], [9.105, 8.671, 5.299], [3.663, 1.682, 14.818], [9.498, 0.671, 19.708], [1.876, 1.094, 9.511], [5.375, 3.023, 11.349], [9.963, 10.041, 5.612], [0.976, 9.902, 5.092], [5.645, 8.907, 6.384], [2.952, 1.328, 8.284], [6.253, 0.156, 10.909], [4.233, 4.111, 11.606], [6.898, 6.645, 11.448], [4.792, 8.23, 10.006], [4.934, 8.365, 15.286], [8.66, 8.714, 17.176], [10.011, 6.809, 10.0], [2.338, 2.895, 5.863], [6.347, 2.665, 12.606], [3.801, 6.963, 9.71], [7.063, 5.83, 10.044], [3.351, 7.867, 7.458], [0.69, 3.065, 5.73], [9.98, 10.101, 7.234], [4.397, 5.188, 5.973], [4.88, 0.432, 10.145], [5.789, 8.851, 8.887], [6.423, 5.787, 12.704], [5.934, 4.643, 5.77], [2.359, 10.478, 5.707], [3.961, 5.355, 7.542], [3.424, 9.337, 5.285], [2.252, 0.192, 7.339], [2.692, 1.472, 5.113], [4.458, 0.77, 8.548], [8.807, 7.499, 6.432], [10.143, 7.243, 7.295], [4.354, 6.725, 5.358], [0.921, 8.826, 9.148], [8.807, 3.808, 10.032], [6.224, 3.343, 9.965], [9.003, 0.622, 8.015], [7.481, 0.161, 7.586], [0.401, 7.446, 12.507], [3.918, 4.986, 23.479], [5.068, 3.235, 23.904], [3.483, 10.314, 17.561], [7.97, 2.425, 13.922], [4.069, 5.554, 16.568], [9.243, 3.16, 16.993], [10.318, 3.245, 23.908], [2.631, 0.957, 16.017], [3.886, 3.573, 19.803], [5.027, 2.012, 15.641], [2.626, 3.243, 23.855], [5.64, 5.033, 17.828], [5.389, 4.986, 22.09], [2.827, 1.202, 18.918], [9.825, 5.074, 17.359], [5.388, 8.488, 22.087], [10.315, 10.244, 23.903], [7.892, 1.688, 19.61], [7.873, 10.242, 23.853], [7.915, 8.492, 21.896], [5.389, 1.489, 22.085], [7.984, 3.849, 15.335], [2.624, 10.24, 23.85], [1.144, 3.287, 20.221], [5.186, 1.015, 18.146], [2.668, 1.495, 21.895], [2.142, 8.789, 17.849], [2.666, 8.493, 21.891], [7.164, 9.451, 17.302], [5.065, 10.238, 23.9], [5.063, 6.736, 23.903], [9.506, 1.861, 15.323], [5.411, 5.037, 19.709], [1.254, 10.244, 22.377], [0.801, 1.412, 19.435], [7.917, 4.99, 21.898], [10.314, 6.741, 23.904], [8.837, 3.424, 19.138], [7.872, 6.745, 23.854], [4.809, 9.839, 16.045], [6.507, 3.239, 22.378], [0.513, 0.504, 15.742], [1.257, 3.245, 22.38], [6.477, 0.146, 20.255], [6.677, 6.556, 20.211], [7.918, 1.494, 21.897], [1.448, 10.036, 20.27], [7.875, 3.242, 23.855], [4.561, 1.662, 19.917], [3.916, 8.488, 23.476], [9.166, 8.491, 23.481], [2.551, 8.343, 19.769], [6.503, 6.738, 22.379], [9.17, 4.991, 23.482], [2.622, 6.743, 23.846], [3.921, 1.488, 23.479], [1.194, 6.656, 20.143], [2.311, 4.924, 19.673], [6.505, 10.24, 22.378], [0.138, 8.493, 22.091], [6.282, 3.059, 20.236], [1.074, 9.031, 15.27], [7.702, 1.8, 17.536], [0.371, 1.932, 17.538], [9.17, 1.494, 23.482], [6.401, 0.752, 16.407], [0.14, 1.497, 22.092], [2.667, 4.988, 21.893], [1.252, 6.742, 22.375], [8.87, 7.549, 16.054], [9.775, 9.846, 16.973], [0.138, 4.992, 22.089], [3.85, 6.364, 19.805], [9.141, 5.726, 19.516], [0.776, 3.668, 11.122], [6.388, 8.321, 14.577], [0.869, 7.068, 16.379], [6.523, 8.648, 19.343], [1.962, 2.061, 12.116], [3.985, 8.223, 13.976], [2.387, 5.232, 17.762], [3.961, 0.569, 13.614], [8.626, 7.9, 18.631], [3.878, 5.512, 13.269], [9.249, 2.718, 12.469], [7.417, 6.106, 14.818], [4.282, 9.228, 19.259], [1.855, 9.152, 13.168], [7.117, 0.637, 14.465], [2.573, 6.027, 15.231], [5.807, 10.014, 12.992], [0.924, 10.326, 11.374]]}, "structure_after_r2SCAN": {"cell_angstrom": [10.5, 10.5, 29.0], "elements": "O O O O O Si Si Si Si O Si Si O O O O O O O O Si Si O O Si Si O O O O Si O O Si Si O O Si O O Si Si Si Si O Si O O O O O O Si Si O O O Si O O O O O Si O O O O O Si O O Hf O Hf Hf Hf Hf O O O O O O O O O O O Hf O O O O O O O O O O O O O O Hf Hf Hf O O O O O Hf Hf Hf O O O O O Hf Hf Hf Hf Hf Hf O Hf O Hf Hf O O O O O Hf Hf O O Hf O O O O Pm O O Pm Eu Pm O O O O Pm O Pm O Pm O O Eu O", "tags": "01101001111001001110010101100011110000111111101110000111000000000011100122111121112121122122212112121221121221212121121212212222112211112122211211111111111111111111", "positions_angstrom": [[1.5, 6.109, 8.427], [4.365, 5.321, 14.453], [9.664, 0.41, 9.48], [9.453, 1.032, 5.1], [3.964, 7.244, 16.328], [4.208, 8.184, 6.105], [9.647, 2.476, 5.895], [9.843, 6.752, 11.548], [0.695, 10.321, 9.744], [4.008, 9.598, 10.59], [7.283, 4.444, 9.429], [3.072, 6.487, 8.294], [7.533, 4.379, 7.796], [9.432, 5.286, 12.107], [8.498, 3.562, 5.482], [2.8, 2.696, 7.419], [0.548, 0.765, 13.712], [4.153, 1.866, 10.861], [5.782, 7.844, 11.293], [9.347, 2.106, 7.458], [7.524, 4.675, 6.21], [9.544, 3.81, 11.405], [7.769, 8.031, 7.539], [2.462, 2.904, 14.047], [6.704, 9.218, 7.569], [0.376, 7.303, 8.718], [8.408, 7.58, 11.729], [3.265, 4.152, 5.335], [8.193, 6.123, 5.826], [9.105, 8.671, 5.299], [3.109, 1.574, 14.675], [8.86, 0.55, 19.381], [1.849, 1.077, 9.489], [5.055, 3.265, 11.328], [9.963, 10.041, 5.612], [0.976, 9.902, 5.092], [5.645, 8.907, 6.384], [2.952, 1.328, 8.284], [6.213, 0.294, 10.913], [3.836, 4.247, 11.646], [7.031, 6.722, 11.391], [4.825, 8.258, 10.021], [4.323, 8.152, 15.035], [8.059, 8.522, 16.874], [10.005, 6.731, 9.924], [2.338, 2.895, 5.863], [5.992, 2.824, 12.569], [3.819, 6.998, 9.71], [7.106, 6.01, 9.915], [3.351, 7.867, 7.458], [0.69, 3.065, 5.73], [9.98, 10.101, 7.234], [4.397, 5.188, 5.973], [4.843, 0.54, 10.156], [5.796, 8.863, 8.886], [6.685, 5.689, 12.538], [5.934, 4.643, 5.77], [2.359, 10.478, 5.707], [3.961, 5.355, 7.542], [3.424, 9.337, 5.285], [2.252, 0.192, 7.339], [2.692, 1.472, 5.113], [4.458, 0.77, 8.548], [8.807, 7.499, 6.432], [10.143, 7.243, 7.295], [4.354, 6.725, 5.358], [0.924, 8.803, 9.122], [8.624, 3.802, 10.056], [5.958, 3.642, 9.985], [9.003, 0.622, 8.015], [7.481, 0.161, 7.586], [0.723, 7.217, 12.251], [3.26, 4.821, 23.134], [4.41, 3.07, 23.558], [2.882, 10.097, 17.303], [7.553, 2.411, 13.783], [3.334, 5.365, 16.133], [8.694, 3.084, 16.819], [9.66, 3.08, 23.562], [2.085, 0.823, 15.833], [3.231, 3.426, 19.431], [4.506, 1.861, 15.45], [1.968, 3.078, 23.509], [4.912, 4.902, 17.427], [4.731, 4.822, 21.744], [2.21, 0.995, 18.652], [9.364, 4.967, 17.263], [4.73, 8.323, 21.742], [9.657, 10.079, 23.557], [7.243, 1.531, 19.295], [7.215, 10.078, 23.508], [7.257, 8.327, 21.55], [4.731, 1.325, 21.739], [7.473, 3.802, 15.235], [1.965, 10.075, 23.505], [0.514, 3.125, 19.905], [4.57, 0.798, 17.869], [2.009, 1.33, 21.55], [1.485, 8.615, 17.558], [2.007, 8.329, 21.545], [6.55, 9.243, 17.001], [4.407, 10.074, 23.555], [4.405, 6.572, 23.557], [8.972, 1.784, 15.174], [4.747, 4.871, 19.323], [0.596, 10.08, 22.032], [0.189, 1.225, 19.177], [7.258, 4.826, 21.553], [9.656, 6.576, 23.558], [8.137, 3.326, 18.88], [7.213, 6.58, 23.508], [4.192, 9.656, 15.746], [5.849, 3.074, 22.032], [-0.068, 0.417, 15.535], [0.599, 3.08, 22.034], [5.819, 0.009, 19.951], [6.04, 6.337, 19.866], [7.26, 1.329, 21.551], [0.788, 9.849, 19.961], [7.217, 3.077, 23.509], [3.919, 1.501, 19.597], [3.258, 8.323, 23.131], [8.508, 8.327, 23.136], [1.883, 8.148, 19.453], [5.845, 6.574, 22.033], [8.511, 4.826, 23.137], [1.964, 6.579, 23.501], [3.263, 1.324, 23.133], [0.511, 6.474, 19.828], [1.657, 4.76, 19.325], [5.846, 10.075, 22.032], [-0.52, 8.329, 21.746], [5.615, 2.913, 19.896], [0.457, 8.947, 15.05], [7.121, 1.652, 17.253], [-0.186, 1.81, 17.316], [8.512, 1.329, 23.137], [5.828, 0.586, 16.16], [-0.519, 1.332, 21.746], [2.009, 4.824, 21.548], [0.594, 6.578, 22.029], [8.294, 7.351, 15.753], [9.148, 9.684, 16.709], [-0.521, 4.828, 21.744], [3.192, 6.183, 19.521], [8.54, 5.597, 19.272], [0.596, 3.554, 11.138], [5.814, 8.127, 14.426], [0.19, 7.024, 16.196], [5.88, 8.479, 19.062], [1.78, 1.97, 12.025], [3.41, 7.992, 13.683], [1.762, 5.152, 17.453], [3.396, 0.469, 13.435], [8.028, 7.682, 18.321], [2.691, 5.708, 12.946], [8.914, 2.746, 12.454], [6.658, 5.915, 14.697], [3.604, 9.03, 18.994], [1.502, 9.243, 13.149], [6.65, 0.586, 14.284], [1.723, 5.913, 14.97], [5.398, 9.881, 12.843], [0.862, 10.321, 11.314]]}, "notes_on_the_results": {"known_limit": "Where our DFT code holds a lanthanide's 4f shell in the core, it uses pslibrary's PAW files with an added f projector. That projector was set by agreement with VASP, so a repeat in VASP isn't wholly independent. "}, "run_times": ["melt and quench of 2 cells with the learned potential PET-MAD, 64 runs (164 atoms): 1,916 to 7,999 s each on 4 vCPUs (AMD EPYC, Intel Xeon).", "r²SCAN relaxation in VASP, 128 runs (164 atoms): 861 to 7,116 s each on 16 vCPUs (AMD EPYC, Intel Xeon).", "HSE06 single point in VASP, 4 runs (164 atoms): 1,146 to 2,007 s each on 16 vCPUs (AMD EPYC)."]}